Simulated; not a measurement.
{"material": "amorphous SiO₂/largely crystalline HfO₂ with an oxide layer of 75% Nd and 25% In", "family": "dipole layers between amorphous silica and largely crystalline hafnia", "design": {"dopant": "In", "codopant": "Nd", "share": 75}, "added_cations_1e14_per_cm2": {"In": 1.81, "Nd": 5.44}, "method": "Learned potentials made this structure. NEP89 quenched the two films, and PET-MAD relaxed them, and then, with every mass set to 25 u, melted the middle of the stack at 5000 K, held it at 3200 K for 4.5 ps, cooled it to 1400 K in 9 ps and then to 100 K, and relaxed it. r²SCAN in our DFT code at 500 eV (PAW, Γ point, dipole correction) then relaxed it for up to 12 steps, towards 0.12 eV/Å. Atoms tagged 0 stayed where the potentials put them, and those tagged 2 moved as one body. The undoped stacks' and crystalline oxides' values were calculated beforehand in our DFT code, with the same PAW files. A threshold shift is the vacuum step of a blank, which is the same stack with a layer of HfO₂, less this stack's. The learned potential is poor for open 4f shells, so it melted La in place of Nd, and only the DFT relaxation tells the two apart. There Nd is trivalent, with its 4f electrons held in the core, so their levels are left out of the gap.", "check_against_measurements": "This method missed its check: for six elements, differences between mean shifts were 0.32 V off, where 0.25 was allowed and predicting no change gives 0.44. That supports a large change's direction, and not its size. The other quantities are unchecked. No measured shift was compared for In. No measured shift was compared for Nd.", "limits": "There is no silicon channel, gate metal or fixed charge, and the layer was put at the interface by hand. The potentials have no explicit long-range electrostatics. PET-MAD's energies favour large dipoles more than r²SCAN's do, so it probably exaggerates differences between layers. The slab's free faces can set its gap. The melt's height is fixed by an assumed volume for each oxide, which the added thickness mostly repeats.", "note": "This is one small glass. Its step scatters from glass to glass by 0.6 to 1.2 V, depending on the layer, so only the mean of many is a prediction. A state's shares are as our DFT code divides it among the atoms, and another division would give other shares.", "caution": "Some of these results are doubtful; see the notes after them.", "zero_of_the_shifts": "The blank only adds HfO₂ to HfO₂, which should shift nothing, yet its vacuum step lies 0.26 ± 0.05 V from that of the stack with no layer, for an unknown cause. So the zero of these shifts is unsure by about that much, and those from the blank were mostly more negative than the measured ones.", "threshold_shift_of_all_cells_V": {"mean": -0.506, "standard_error": 0.07, "cells": 128, "mean_from_the_stack_with_no_layer": -0.242}, "r2SCAN": {"vacuum_step_hafnia_less_silica_eV": -0.148, "slab_gap_eV": 3.876, "highest_filled_state_shares": {"Si": 0.0, "O": 0.94, "Hf": 0.03, "Nd": 0.03, "In": 0.0}, "lowest_empty_state_shares": {"Si": 0.09, "O": 0.62, "Hf": 0.05, "Nd": 0.11, "In": 0.12}, "threshold_shift_V": -1.36, "largest_force_left_eV_per_angstrom": 0.071, "dopants": {"In": {"effective_coordination_number": 5.26, "oxygen_bond_angstrom": 2.153, "share_of_its_oxygens_on_Si": 0.2, "share_of_its_oxygens_on_Hf": 0.7}, "Nd": {"effective_coordination_number": 5.03, "oxygen_bond_angstrom": 2.377, "share_of_its_oxygens_on_Si": 0.54, "share_of_its_oxygens_on_Hf": 0.42}}, "Si_O_Si_bridges": 43, "oxygens_on_one_Si": 10, "O_O_bonds": 0}, "structure_from_the_learned_potentials": {"cell_angstrom": [10.5, 10.5, 29.0], "elements": "Si O O O O O O Si O Si O O Si O Si Si O O O O O O O Si O Si Si Si O Si O O Si O Si O O O Si Si O O O O O O Si Si O O O O O O Si Si O O O O O Si Si O O O O Si O Si O Si O Hf Hf O Hf Hf Hf O O Hf Hf O O Hf Hf O Hf O O O O O O O Hf O Hf Hf O O O Hf O O O O O O Hf O O Hf O O O Hf O O O Hf O O O Hf O Hf O O O O O O O Hf Hf O Hf Hf O O O O O Nd O O O Nd O In O O Nd O O Nd Nd O O Nd O In", "tags": "00010101010100010110011010101001110000010110100111100011001011001011111012222121222122121121212221111221221122111111122222211221112121211221211111111111111111111111", "positions_angstrom": [[4.192, 7.309, 6.172], [10.113, 2.678, 6.848], [5.676, 0.878, 5.05], [5.189, 4.56, 11.435], [7.445, 2.252, 6.556], [5.349, 9.218, 12.491], [2.158, 2.069, 6.327], [8.148, 6.912, 12.907], [2.629, 6.923, 5.945], [0.505, 2.765, 15.19], [1.363, 6.406, 8.273], [2.717, 4.989, 10.259], [7.486, 5.762, 8.506], [6.693, 7.176, 8.393], [5.198, 10.013, 5.869], [8.23, 0.269, 9.749], [8.448, 8.192, 6.306], [7.492, 5.112, 9.991], [9.37, 6.04, 12.309], [10.499, 6.681, 5.905], [5.989, 3.708, 5.182], [4.311, 2.975, 9.6], [2.532, 8.444, 13.782], [3.377, 1.341, 7.122], [0.128, 8.981, 12.906], [1.363, 6.176, 6.645], [9.23, 9.714, 12.501], [5.959, 2.256, 5.932], [8.168, 8.46, 12.394], [1.162, 3.162, 7.008], [6.44, 9.789, 6.89], [0.168, 5.246, 10.155], [1.449, 4.975, 9.217], [9.236, 0.007, 11.034], [8.837, 1.728, 7.153], [5.156, 6.067, 5.813], [8.263, 9.516, 8.709], [6.666, 4.734, 7.552], [5.213, 7.354, 9.01], [0.285, 5.532, 11.753], [4.788, 8.552, 5.266], [4.21, 0.454, 10.745], [4.826, 5.828, 9.383], [4.737, 2.256, 7.032], [6.737, 0.164, 10.462], [1.644, 3.34, 8.564], [6.424, 5.077, 5.958], [5.396, 9.864, 11.025], [8.827, 0.196, 13.712], [0.497, 1.276, 15.844], [1.048, 3.848, 16.32], [8.926, 6.031, 7.823], [8.643, 1.626, 8.76], [3.774, 10.405, 6.538], [2.118, 3.339, 12.682], [6.841, 4.797, 11.463], [4.245, 7.67, 7.77], [7.83, 5.786, 5.458], [5.068, 8.461, 10.148], [1.404, 4.589, 6.322], [0.721, 4.107, 12.33], [1.104, 7.785, 13.452], [8.938, 6.659, 6.312], [8.978, 0.225, 6.54], [1.674, 2.472, 14.012], [2.813, 1.052, 8.62], [1.353, 6.749, 12.127], [3.388, 1.686, 10.088], [2.535, 2.344, 11.38], [4.271, 4.497, 10.103], [6.797, 6.272, 12.226], [8.029, 9.513, 7.098], [7.809, 9.707, 20.284], [9.584, 1.61, 23.523], [4.336, 9.443, 22.422], [0.837, 8.004, 23.947], [6.085, 1.608, 23.524], [0.929, 3.261, 18.527], [9.584, 6.859, 23.522], [4.327, 7.036, 19.948], [2.586, 8.326, 22.13], [7.834, 9.446, 22.425], [2.585, 6.856, 23.519], [2.664, 4.687, 18.254], [0.832, 5.563, 23.889], [0.835, 4.192, 22.421], [9.554, 5.898, 19.754], [7.83, 5.566, 23.896], [2.601, 0.686, 19.822], [0.834, 9.735, 20.229], [7.836, 2.758, 23.949], [4.353, 4.519, 20.239], [6.085, 3.078, 22.134], [4.302, 9.728, 20.233], [7.836, 8.007, 23.95], [4.334, 8.004, 23.948], [7.834, 4.196, 22.424], [4.391, 3.447, 16.474], [7.795, 8.548, 18.551], [6.045, 0.699, 19.938], [6.07, 9.927, 18.393], [2.585, 3.076, 22.128], [4.333, 2.755, 23.948], [4.321, 8.553, 18.462], [7.83, 0.316, 23.898], [9.573, 0.357, 21.938], [6.088, 7.395, 18.189], [7.719, 9.261, 16.474], [0.837, 2.754, 23.947], [2.58, 0.352, 21.937], [2.59, 5.979, 19.782], [2.569, 7.393, 18.125], [2.544, 9.919, 18.225], [4.351, 3.298, 18.506], [9.527, 7.327, 18.053], [4.328, 1.798, 20.066], [0.908, 1.8, 20.102], [0.836, 9.442, 22.421], [9.584, 8.33, 22.134], [6.08, 0.355, 21.938], [0.832, 0.313, 23.891], [4.335, 4.193, 22.421], [2.582, 5.602, 21.936], [6.05, 2.035, 18.259], [0.787, 7.019, 19.912], [6.085, 6.856, 23.523], [6.079, 5.605, 21.936], [6.075, 5.918, 19.766], [7.825, 1.766, 20.049], [7.847, 6.998, 19.983], [4.335, 0.313, 23.893], [7.916, 4.43, 20.256], [6.086, 8.329, 22.134], [2.596, 2.113, 18.251], [9.573, 5.606, 21.937], [7.856, 3.19, 18.583], [9.648, 0.731, 19.89], [9.585, 3.08, 22.134], [2.585, 1.607, 23.521], [0.823, 8.565, 18.464], [4.335, 5.562, 23.892], [9.69, 2.192, 18.399], [6.205, 4.547, 18.312], [0.799, 4.487, 20.168], [7.998, 1.744, 16.411], [6.084, 8.651, 14.769], [5.864, 0.597, 14.702], [7.484, 3.616, 12.268], [4.693, 6.662, 14.541], [2.457, 10.151, 15.707], [8.029, 6.859, 14.501], [9.408, 0.019, 16.272], [4.443, 9.17, 16.436], [0.62, 6.776, 14.617], [4.031, 6.813, 12.551], [3.146, 4.469, 13.216], [9.541, 9.926, 18.364], [7.615, 2.155, 14.052], [9.618, 5.793, 15.955], [9.43, 4.662, 18.11], [9.607, 3.427, 14.714], [3.263, 5.045, 15.719], [0.627, 9.096, 16.433], [6.221, 0.644, 16.676]]}, "structure_after_r2SCAN": {"cell_angstrom": [10.5, 10.5, 29.0], "elements": "Si O O O O O O Si O Si O O Si O Si Si O O O O O O O Si O Si Si Si O Si O O Si O Si O O O Si Si O O O O O O Si Si O O O O O O Si Si O O O O O Si Si O O O O Si O Si O Si O Hf Hf O Hf Hf Hf O O Hf Hf O O Hf Hf O Hf O O O O O O O Hf O Hf Hf O O O Hf O O O O O O Hf O O Hf O O O Hf O O O Hf O O O Hf O Hf O O O O O O O Hf Hf O Hf Hf O O O O O Nd O O O Nd O In O O Nd O O Nd Nd O O Nd O In", "tags": "00010101010100010110011010101001110000010110100111100011001011001011111012222121222122121121212221111221221122111111122222211221112121211221211111111111111111111111", "positions_angstrom": [[4.192, 7.309, 6.172], [10.113, 2.678, 6.848], [5.676, 0.878, 5.05], [5.224, 4.6, 11.424], [7.445, 2.252, 6.556], [5.347, 9.151, 12.414], [2.158, 2.069, 6.327], [8.196, 6.989, 12.804], [2.629, 6.923, 5.945], [0.634, 2.842, 14.999], [1.363, 6.406, 8.273], [2.736, 4.977, 10.221], [7.486, 5.762, 8.506], [6.693, 7.176, 8.393], [5.198, 10.013, 5.869], [8.244, 0.278, 9.732], [8.448, 8.192, 6.306], [7.519, 5.094, 9.959], [9.444, 6.182, 12.191], [10.499, 6.681, 5.905], [5.989, 3.708, 5.182], [4.366, 2.99, 9.568], [2.645, 8.545, 13.536], [3.377, 1.341, 7.122], [0.214, 8.948, 12.715], [1.363, 6.176, 6.645], [9.354, 9.762, 12.429], [5.959, 2.256, 5.932], [8.193, 8.588, 12.441], [1.162, 3.162, 7.008], [6.44, 9.789, 6.89], [0.163, 5.233, 10.097], [1.461, 4.965, 9.2], [9.29, 0.034, 10.968], [8.837, 1.728, 7.153], [5.156, 6.067, 5.813], [8.263, 9.516, 8.709], [6.666, 4.734, 7.552], [5.213, 7.354, 9.01], [0.346, 5.598, 11.671], [4.788, 8.552, 5.266], [4.246, 0.484, 10.725], [4.83, 5.844, 9.389], [4.737, 2.256, 7.032], [6.763, 0.174, 10.457], [1.644, 3.34, 8.564], [6.424, 5.077, 5.958], [5.414, 9.877, 10.993], [9.152, 0.326, 13.611], [0.658, 1.401, 15.734], [1.207, 4.003, 16.007], [8.926, 6.031, 7.823], [8.643, 1.626, 8.76], [3.774, 10.405, 6.538], [2.176, 3.417, 12.569], [6.859, 4.883, 11.436], [4.245, 7.67, 7.77], [7.83, 5.786, 5.458], [5.06, 8.505, 10.09], [1.404, 4.589, 6.322], [0.762, 4.176, 12.268], [1.238, 7.817, 13.287], [8.938, 6.659, 6.312], [8.978, 0.225, 6.54], [1.765, 2.456, 13.824], [2.813, 1.052, 8.62], [1.467, 6.789, 11.945], [3.426, 1.71, 10.057], [2.561, 2.395, 11.29], [4.294, 4.502, 10.105], [6.838, 6.416, 12.068], [8.029, 9.513, 7.098], [7.997, 9.838, 19.885], [9.756, 1.755, 23.114], [4.508, 9.588, 22.014], [1.009, 8.149, 23.538], [6.256, 1.753, 23.115], [1.088, 3.362, 18.183], [9.756, 7.004, 23.113], [4.499, 7.176, 19.556], [2.758, 8.471, 21.721], [8.005, 9.591, 22.017], [2.757, 7.001, 23.11], [2.834, 4.816, 17.866], [1.003, 5.708, 23.48], [1.007, 4.337, 22.012], [9.706, 6.008, 19.358], [8.002, 5.711, 23.487], [2.753, 0.807, 19.42], [1.002, 9.858, 19.815], [8.008, 2.903, 23.541], [4.523, 4.663, 19.834], [6.257, 3.223, 21.725], [4.447, 9.856, 19.826], [8.008, 8.152, 23.541], [4.506, 8.149, 23.539], [8.005, 4.341, 22.015], [4.538, 3.525, 16.105], [7.957, 8.66, 18.162], [6.197, 0.828, 19.545], [6.252, 10.028, 18.033], [2.757, 3.221, 21.72], [4.504, 2.9, 23.539], [4.483, 8.68, 18.096], [8.002, 0.462, 23.489], [9.745, 0.502, 21.53], [6.229, 7.512, 17.763], [7.862, 9.354, 16.105], [1.009, 2.899, 23.538], [2.752, 0.497, 21.528], [2.766, 6.114, 19.388], [2.761, 7.505, 17.702], [2.678, 10.032, 17.804], [4.504, 3.407, 18.114], [9.693, 7.401, 17.624], [4.476, 1.922, 19.687], [1.075, 1.922, 19.733], [1.007, 9.587, 22.013], [9.755, 8.476, 21.726], [6.252, 0.5, 21.529], [1.003, 0.458, 23.482], [4.506, 4.338, 22.012], [2.753, 5.747, 21.528], [6.166, 2.14, 17.88], [0.954, 7.143, 19.485], [6.257, 7.001, 23.114], [6.251, 5.75, 21.527], [6.245, 6.025, 19.354], [7.97, 1.885, 19.641], [8.008, 7.126, 19.567], [4.507, 0.458, 23.485], [8.078, 4.564, 19.85], [6.258, 8.474, 21.726], [2.752, 2.226, 17.867], [9.744, 5.751, 21.528], [8.006, 3.26, 18.158], [9.804, 0.837, 19.491], [9.756, 3.225, 21.726], [2.757, 1.752, 23.112], [0.986, 8.669, 18.053], [4.506, 5.707, 23.484], [9.858, 2.303, 18.047], [6.377, 4.655, 17.91], [0.974, 4.624, 19.781], [8.094, 1.87, 16.174], [6.203, 8.663, 14.59], [6.171, 0.636, 14.288], [7.561, 3.777, 12.271], [4.767, 6.764, 14.394], [2.557, 10.303, 15.383], [8.067, 6.822, 14.383], [9.542, 0.1, 15.903], [4.626, 9.472, 16.084], [0.858, 6.759, 14.434], [4.094, 6.93, 12.405], [3.182, 4.561, 13.091], [9.705, 10.012, 17.973], [7.816, 2.21, 13.863], [9.748, 5.815, 15.671], [9.588, 4.746, 17.732], [9.725, 3.479, 14.537], [3.346, 5.19, 15.476], [0.772, 9.186, 16.011], [6.276, 0.746, 16.3]]}, "notes_on_the_results": {"known_limit": "Where our DFT code holds a lanthanide's 4f shell in the core, it uses pslibrary's PAW files with an added f projector. That projector was set by agreement with VASP, so a repeat in VASP isn't wholly independent. "}, "run_times": ["melt and quench of 2 cells with the learned potential PET-MAD, 64 runs (164 atoms): 2,383 to 6,488 s each on 4 vCPUs (AMD EPYC, Intel Xeon).", "r²SCAN relaxation in our DFT code, 128 runs (164 atoms): 178 to 1,226 s each on 16 vCPUs (AMD EPYC, Intel Xeon).", "HSE06 single point in our DFT code, 4 runs (164 atoms): 500 to 1,017 s each on 16 vCPUs (AMD EPYC, Intel Xeon)."]}